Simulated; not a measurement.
{"formula": "KCrVBr6", "space_group": "P-31c", "property": "Bader charges", "method": {"name": "r²SCAN+U+rVV10 (U = 1 eV on Cr and 1 eV on V), with Bader's analysis of the density", "program": "our DFT code", "known_error": "In our tests on over 100 crystals, our DFT code's and VASP's mean charges of an element differed by 0.01 e in the median, and by about 0.3 e at most, in perchlorates, where our DFT code's match a calculation with all the electrons."}, "notes": ["A Bader charge is not an oxidation state: in a salt it's usually smaller, and in an alloy it also counts how the atoms share the space.", "Our own script averages the atoms' charges, and gives any maximum of the density on a bond between two like atoms of a non-metal or metalloid to those atoms.", "The remaining notes are on the crystal's structure and ground state.", "In our tests on five chlorides and bromides, the gap in r²SCAN with a U was up to 1.5 eV too narrow.", "r²SCAN+U+rVV10 can choose the wrong magnetic order, or give one to a crystal that really has none."], "caution": "The crystal's structure or ground state is in some doubt; see the notes after the results.", "structure": {"cell": {"a": 6.652, "c": 14.245}, "sites": [["K", "2b", 0, 0, 0], ["Cr", "2c", "1/3", "2/3", 0.25], ["V", "2d", "2/3", "1/3", 0.25], ["Br", "12i", 0.0115, 0.3696, 0.1474]], "relaxed_in": "r²SCAN+U+rVV10 (U = 1 eV on Cr and 1 eV on V)", "starting_structure": "a calculated one from the Alexandria database"}, "values": {"mean_charges_e": {"K": 0.86, "Cr": 1.5, "V": 1.37, "Br": -0.62}, "mean_basin_volumes_Å3": {"K": 22.1, "Cr": 10.3, "V": 12.0, "Br": 37.1}}, "ground_state": {"method": "r²SCAN+U+rVV10", "program": "our DFT code", "energy_above_hull_meV_per_atom": 28, "magnetic_order": "ferromagnetic", "kind_of_order_is_decided_in_this_method": false}, "notes_on_the_results": {"notes": ["The basins leave out 2% of the cell, where the density is under 0.001 electrons per bohr³.", "The remaining notes are on the crystal's structure and ground state.", "The magnetic order is undecided, since the lowest states are too close to rank with confidence."]}, "run_times": {"this_property": ["Our DFT code, r²SCAN+U+rVV10 single point with Bader charges (18 atoms, 75 k-points, spin-polarised): 57 s on 16 vCPUs (Intel Xeon)."]}}